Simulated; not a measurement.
{"formula": "K2Zn2Te2S", "space_group": "C2/m", "property": "spin–orbit splittings at the band edges", "method": {"name": "r²SCAN with spin–orbit coupling", "program": "dft", "known_error": "In our tests on 11 semiconductors with no atom heavier than tellurium, r²SCAN's split-off energies were typically 5% under the measured ones (in Carrier and Wei, arXiv:cond-mat/0403409), while its gaps are usually too narrow, and its spin splittings have had only one test against measurement (Sakano et al., arXiv:1205.3005)."}, "notes": ["The bands, and so the gap, were made self-consistent with spin–orbit coupling, with no atom moved.", "The crystal has an inversion, which with time reversal keeps every level twofold, so no band's spins are split.", "Coordinates of k are in the reciprocal axes of the conventional cell.", "The remaining notes are on the crystal's structure and ground state.", "The gap in r²SCAN+rVV10 is typically 20 to 30% too narrow, by our tests.", "With spin–orbit coupling a gap in r²SCAN+rVV10 is usually too narrow, so it needn't be nearer the real one than the gap without."], "structure": {"cell": {"a": 13.648, "b": 4.304, "c": 8.089, "beta": 121.46}, "sites": [["K", "4i", 0.4453, 0, 0.6892], ["Zn", "4i", 0.1846, 0, 0.0706], ["Te", "4i", 0.1908, 0, 0.7358], ["S", "2a", 0, 0, 0]], "relaxed_in": "r²SCAN+rVV10", "starting_structure": "a calculated one from the Alexandria database"}, "values": {"r²SCAN_gap_without_the_coupling_eV": 1.95, "r²SCAN_gap_with_the_coupling_eV": 1.81, "valence_top_at": "Γ", "conduction_bottom_at": "near k = (1.12, 0, −0.21)", "valence_split_off_energy_eV": 0.58, "valence_spin_splitting_meV": 0, "valence_spin_splitting_coefficient_α_eV_Å": 0, "conduction_spin_splitting_meV": 0, "conduction_spin_splitting_coefficient_α_eV_Å": 0}, "ground_state": {"method": "r²SCAN+rVV10", "program": "dft", "energy_above_hull_meV_per_atom": 39, "magnetic_order": "none"}, "notes_on_the_results": {"notes": ["Without the coupling, the valence edge at Γ has three levels within 292 meV. With it, the second pair of levels there lies 216 meV lower than the first, and the third 721 meV lower. That fits one threefold level which the crystal field has split, with a split-off energy of 577 meV, though the levels' orbitals weren't examined.", "Without the coupling, the conduction edge isn't a threefold level that lies clear of the other bands, so it gets no split-off energy."]}, "run_times": {"this_property": ["r²SCAN single point, 2 runs (7 atoms): 11 s (48 k-points) and 20 s (200 k-points) on 4 vCPUs (Intel Xeon).", "r²SCAN single point with band energies, 3 runs (7 atoms, 48 k-points): from 10 s (bands at 11 k-points) to 13 s (bands at 18 k-points) on 4 vCPUs, summing to 35 s.", "r²SCAN+SOC single point with band energies (7 atoms, 48 k-points, with a search for the band edges over many further k-points): 20 s on 16 vCPUs (Intel Xeon).", "Together these used 9.7 vCPU-minutes."]}}